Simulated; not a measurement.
{"formula": "K2AgVS4", "space_group": "Fddd", "property": "relaxed structure and ground state", "method": {"name": "PBE0", "program": "dft", "in_general": "The crystal is relaxed with density functional theory in a plane-wave PAW code, using PBE0, a hybrid functional with a quarter of exact exchange, with spin. DFT starts from a learned potential's guess (PET-MAD or PET-OMat) where that lies near the starting structure, and from the starting structure too where the guess goes far. A few collinear magnetic orders are tried wherever a moment survives, and the relaxation keeps the starting symmetry unless such an order lowers it. All this is at 0 K, for perfectly ordered crystals, without zero-point energy, spin–orbit coupling, a Hubbard U or long-range dispersion forces. Here r²SCAN relaxes each crystal first and searches its magnetic orders. PBE0 then relaxes it again on a coarser k-mesh, and its energy is corrected to the usual mesh by the change that r²SCAN shows between the two. In HSE06, where we tested it, that leaves an error of about 2 meV per atom in an insulator, and up to 20 in a metal. Where both functionals give a crystal no moments and a gap of over 0.15 eV, and r²SCAN shows that the coarser mesh displaces its structure, that is corrected in the same way."}, "values": {"volume_Å3_per_atom": 27.03, "density_g_per_cm3": 2.8, "band_gap_eV": 3.1, "least_direct_gap_eV": 3.21, "magnetic_order": "none"}, "structure": {"origin_choice": 2, "cell": {"a": 5.838, "b": 13.162, "c": 22.513}, "sites": [["K", "16g", 0.125, 0.125, 0.4443], ["Ag", "8a", 0.125, 0.125, 0.125], ["V", "8b", 0.125, 0.125, 0.625], ["S", "32h", 0.0746, 0.2767, 0.9313]], "relaxed_in": "PBE0", "starting_structure": "a measured one from the Crystallography Open Database", "before_relaxation": {"space_group": "Fddd", "origin_choice": 2, "cell": {"a": 5.807, "b": 12.939, "c": 22.296}, "sites": [["K", "16g", 0.125, 0.125, 0.4442], ["Ag", "8a", 0.125, 0.125, 0.125], ["V", "8b", 0.125, 0.125, 0.625], ["S", "32h", 0.0781, 0.2739, 0.9324]]}}, "measured": ["Measured at an unlisted temperature: a = 5.807 Å, b = 12.939 Å and c = 22.296 Å (Bensch and Dürichen, Chemische Berichte, 1996; COD 1509426). The relaxed volume is 3.3% larger. In the measured cell, the relaxed fractional coordinates put every atom within 0.05 Å of its measured place."], "notes_on_the_results": {"notes": ["Relaxed K₂AgVS₄: space group Fddd, 16 atoms in the primitive cell, 27.03 Å³ per atom, 2.80 g/cm³", "Neighbours: K has 8 S at 3.30 to 3.79 Å. Ag has 4 S at 2.52 Å and 2 V at 2.92 Å [AgS₄ tetrahedron, angles 92 to 120°]. V has 4 S at 2.15 Å and 2 Ag at 2.92 Å [VS₄ tetrahedron, angles 106 to 114°]. S has 1 V at 2.15 Å, 1 Ag at 2.52 Å (V–S–Ag 77°) and 4 K at 3.30 to 3.79 Å. The shortest K–Ag distance is 3.92 Å and K–V 3.92 Å.", "Formation energy: −1.073 eV per atom, from bcc K (space group Im-3m), fcc Ag (space group Fm-3m), bcc V (space group Im-3m) and orthorhombic S₈ (space group Fddd).", "Magnetism: no moments.", "r²SCAN had relaxed the crystal to 26.32 Å³ per atom.", "Band gap (PBE0): 3.10 eV, indirect, from a point near k = (0.49, 0, 0) to Γ. The least direct gap is 3.21 eV, at a point near k = (0.49, 0, 0). On this structure r²SCAN's gap is 1.58 eV, and its least direct gap is 1.68 eV. Here k is in the reciprocal axes of the conventional cell."]}, "run_times": {"this_calculation": ["r²SCAN single point, 4 runs (16 atoms): from 7 s (15 k-points) to 23 s (120 k-points) on 4 vCPUs (AMD EPYC), summing to 61 s.", "r²SCAN relaxation (16 atoms, 20 k-points, 5 steps): 13 s on 4 vCPUs (AMD EPYC).", "PBE0 relaxation (16 atoms, 15 k-points, 5 steps): 60 s on 16 vCPUs (AMD EPYC).", "r²SCAN single point with band energies, 2 runs (16 atoms, 20 k-points): 7 s (bands at 43 k-points) and 9 s (bands at 30 k-points) on 16 vCPUs.", "r²SCAN single point with band energies (16 atoms, 20 k-points, bands at 23 k-points): 15 s on 4 vCPUs (AMD EPYC).", "PBE0 single point with band energies (16 atoms, 30 k-points, bands at 1 k-point): 27 s on 16 vCPUs (AMD EPYC).", "Together these used 33 vCPU-minutes."]}}